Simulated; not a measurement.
{"formula": "Ba4InReO8", "space_group": "Cmmm", "property": "band gap and magnetic moments under pressure", "method": {"name": "r²SCAN, from cells of slightly less and more volume with the shape and atoms relaxed, at 0 K", "program": "dft", "known_error": "In our tests of r²SCAN on nine mostly stiff crystals without moments, the gap's dE/d ln V was on average 1.0 eV from the measured one and its dE/dP 7 meV per GPa, though a soft crystal's error per GPa can be many times that, and those tests say nothing of a magnet's slopes."}, "notes": ["The slopes leave out spin–orbit coupling, which can change them.", "The remaining notes are on the crystal's structure and ground state.", "The magnetic orders were compared without spin–orbit coupling, which is strong on Re, and can change which is lowest.", "r²SCAN can choose the wrong magnetic order, or give one to a crystal that really has none."], "caution": "Some of these results are doubtful; see the notes after them.", "structure": {"cell": {"a": 5.915, "b": 13.227, "c": 5.863}, "sites": [["Ba", "4i", 0, 0.3559, 0], ["Ba", "4j", 0, 0.1443, 0.5], ["In", "2a", 0, 0, 0], ["Re", "2c", 0.5, 0, 0.5], ["O", "4i", 0, 0.1609, 0], ["O", "4j", 0, 0.351, 0.5], ["O", "8o", 0.2576, 0, 0.2679]], "relaxed_in": "r²SCAN", "starting_structure": "a calculated one, made by putting other elements into a structure from the Materials Project or the Crystallography Open Database and relaxing it with the learned potential PET-OMat"}, "values": {"gap_slope_with_pressure_meV_per_GPa": 0.6, "gap_slope_with_log_volume_eV": -0.07, "least_direct_gap_slope_with_log_volume_eV": -0.39, "log_moment_slope_with_log_volume": 0.12, "hydrostatic_bulk_modulus_GPa": 108}, "ground_state": {"method": "r²SCAN", "program": "dft", "energy_above_hull_meV_per_atom": 0, "band_gap_eV": 0.29, "band_gap_with_spin_orbit_eV": 0.32, "magnetic_order": "antiferromagnetic"}, "notes_on_the_results": {"notes": ["With 1% less and more volume (steps of 0.01 in ln V), and the shape and atoms relaxed, in the same magnetic order, the pressure changes by +1.11 and −1.05 GPa, which is a bulk modulus of 108 GPa. Each 1% of volume changes a by 0.34%, b by 0.31% and c by 0.35%.", "The r²SCAN gap changes by +1 meV when squeezed and by −1 meV when stretched, so dE/d ln V is −0.07 eV and dE/dP is 0.6 meV per GPa.", "The least direct gap changes by +4 meV when squeezed and by −4 meV when stretched, so its dE/d ln V is −0.39 eV and its dE/dP is 3.6 meV per GPa.", "The integral of the spin density's size, which is 0.15 μB per atom, changes by −0.13% when squeezed and by +0.12% when stretched, so d ln m/d ln V is 0.12.", "Its elastic constants didn't settle whether the structure is mechanically stable, and these results are for it with its symmetry kept.", "A slope of under 1 eV in the volume is within the method's error, so even its sign is unsure.", "The remaining notes are on the crystal's structure and ground state.", "Without a U, the gap in r²SCAN of a compound with moments on an open d shell can be several times too narrow."]}, "run_times": {"this_property": ["r²SCAN relaxation in a fixed cell, 7 runs (28 atoms, 80 k-points, spin-polarised): from 15 s (1 step) to 83 s (5 steps) on 16 vCPUs, summing to 5.8 min.", "r²SCAN single point with band energies, 3 runs (28 atoms, 80 k-points, bands at 107 k-points, spin-polarised): 73 s to 1.7 min each on 16 vCPUs (Intel Xeon), summing to 4.3 min.", "Together these used 2.7 vCPU-hours."]}}